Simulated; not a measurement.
{"series": "CHCHCHCHCH* → CHCHCHCHC* + H*, on the clean faces of conductors", "what_changes": "the face", "about": "These values are gathered from the members' own records, and the series may have further members that aren't given here. A pair of members is compared in the methods that have both. The methods disagree on it if two put it in opposite orders, each by more than any stated margin, and it's otherwise too close to tell if one is within that margin. Signs are counted likewise. A percentage is null where the mean size is within the margin. Agreement between methods doesn't show that they're right.", "quantities": [{"quantity": "the reaction's energy, in eV", "methods_and_checks": ["Plane-wave PAW DFT. rev-vdW-DF2 made the structures and vibrations, from starts that learned potentials proposed, and r²SCAN+rVV10, optB88-vdW and RPBE are single points on those structures. optB88-vdW is close kin to rev-vdW-DF2, so their agreement shows little, and RPBE has no dispersion, so it binds large fragments too weakly. A star marks what is adsorbed. Each fragment is alone in its cell on a clean face, where a film that grows is crowded and rough. Energies are electronic, with no zero-point energy unless they say so. Against 9 binding energies of H, O and small molecules on Ru, Rh and Ir, derived from measurements, the mean absolute error was 0.33 eV (29% of the mean size) in rev-vdW-DF2, 0.49 (43%) in r²SCAN+rVV10, 0.33 (29%) in optB88-vdW and 0.29 (25%) in RPBE. In rev-vdW-DF2, all of them were too strong. RPBE's error is mostly that of NH₃ and two alkanes, which it binds too weakly or not at all. In rev-vdW-DF2, 7 differences between them of over 0.2 eV (0.61 on average) were 25% off, and 100% had the right sign. So rev-vdW-DF2 missed our pass mark (0.2 eV and 25%, with differences under 50% off and 85% right in sign). Trends between faces are barely tested. No measured case had a halogen, a precursor or a large ligand, or was on Mo or a compound."], "members": [{"member": "Co(0001)", "rev-vdW-DF2": -0.18, "r²SCAN+rVV10": 0.11, "optB88-vdW": -0.21, "RPBE": -0.18}, {"member": "Ir(111)", "rev-vdW-DF2": -0.27, "r²SCAN+rVV10": -0.4, "optB88-vdW": -0.22, "RPBE": -0.26}, {"member": "Mo₅Si₃(110)", "rev-vdW-DF2": 0.04, "r²SCAN+rVV10": -0.05, "optB88-vdW": 0.02, "RPBE": -0.16}, {"member": "Pt(111)", "rev-vdW-DF2": -0.1, "r²SCAN+rVV10": -0.26, "optB88-vdW": 0.0, "RPBE": -0.02}, {"member": "Rh(111)", "rev-vdW-DF2": -0.25, "r²SCAN+rVV10": -0.31, "optB88-vdW": -0.2, "RPBE": -0.22}, {"member": "Ru(0001)", "rev-vdW-DF2": -0.48, "r²SCAN+rVV10": -0.52, "optB88-vdW": -0.46, "RPBE": -0.47}, {"member": "Ru(10-11)", "rev-vdW-DF2": -0.7, "r²SCAN+rVV10": -0.77, "optB88-vdW": -0.64, "RPBE": -0.63}, {"member": "RuAl(110)", "rev-vdW-DF2": -0.55, "r²SCAN+rVV10": -0.55, "optB88-vdW": -0.59, "RPBE": -0.76}, {"member": "W(110)", "rev-vdW-DF2": -0.57, "r²SCAN+rVV10": -0.68, "optB88-vdW": -0.63, "RPBE": -0.68}], "agreement": {"margin": 0.05, "all methods but RPBE": {"on_each_member's_sign": {"agree": 6, "disagree": 1, "too_close_to_tell": 2}, "on_each_pair's_order": {"agree": 25, "disagree": 2, "too_close_to_tell": 9}}, "all methods": {"on_each_member's_sign": {"agree": 6, "disagree": 1, "too_close_to_tell": 2}, "on_each_pair's_order": {"agree": 25, "disagree": 5, "too_close_to_tell": 6}}, "r²SCAN+rVV10 against rev-vdW-DF2": {"on_each_member's_sign": {"agree": 7, "disagree": 1, "too_close_to_tell": 1}, "on_each_pair's_order": {"agree": 30, "disagree": 2, "too_close_to_tell": 4}, "mean_difference": -0.0411, "mean_absolute_difference_as_percent_of_the_mean_size": 30.3, "mean_absolute_difference_in_changes_between_members_as_percent_of_their_mean_size": 44.2}, "optB88-vdW against rev-vdW-DF2": {"on_each_member's_sign": {"agree": 7, "disagree": 0, "too_close_to_tell": 2}, "on_each_pair's_order": {"agree": 29, "disagree": 0, "too_close_to_tell": 7}, "mean_difference": 0.0144, "mean_absolute_difference_as_percent_of_the_mean_size": 13.7, "mean_absolute_difference_in_changes_between_members_as_percent_of_their_mean_size": 21.9}, "RPBE against rev-vdW-DF2": {"on_each_member's_sign": {"agree": 7, "disagree": 0, "too_close_to_tell": 2}, "on_each_pair's_order": {"agree": 29, "disagree": 2, "too_close_to_tell": 5}, "mean_difference": -0.0356, "mean_absolute_difference_as_percent_of_the_mean_size": 22.9, "mean_absolute_difference_in_changes_between_members_as_percent_of_their_mean_size": 42.3}}}, {"quantity": "the barrier, as the rise from the reactants to the highest of them, the top and the products, in eV", "methods_and_checks": ["Plane-wave PAW DFT. rev-vdW-DF2 made the structures and vibrations, from starts that learned potentials proposed, and r²SCAN+rVV10, optB88-vdW and RPBE are single points on those structures. optB88-vdW is close kin to rev-vdW-DF2, so their agreement shows little, and RPBE has no dispersion, so it binds large fragments too weakly. A star marks what is adsorbed. Each fragment is alone in its cell on a clean face, where a film that grows is crowded and rough. Energies are electronic, with no zero-point energy unless they say so. Against 15 barriers of small molecules on Ru, Rh, Ir and NiAl, derived from measurements (three are those of functionals that match molecular beams, one of them RPBE), the mean absolute error was 0.41 eV (46% of the mean size) in rev-vdW-DF2, 0.50 (55%) in r²SCAN+rVV10, 0.35 (39%) in optB88-vdW and 0.16 (18%) in RPBE. On average rev-vdW-DF2 put the 7 from the gas 0.56 eV (77%) too low, the 5 splittings on the surface 0.29 eV (31%) too low and the 3 recombinations 0.28 eV (22%) too high. In rev-vdW-DF2, 29 differences between them of over 0.2 eV (0.87 on average) were 58% off, and 86% had the right sign. So rev-vdW-DF2 missed our pass mark (0.2 eV and 25%, with differences under 50% off and 85% right in sign). RPBE met it. Trends between faces are barely tested. No measured case had a halogen, a precursor or a large ligand, or was on Mo or a silicide."], "members": [{"member": "Co(0001)", "rev-vdW-DF2": 0.32, "r²SCAN+rVV10": 0.69, "optB88-vdW": 0.32, "RPBE": 0.37}, {"member": "Ir(111)", "rev-vdW-DF2": 0.33, "r²SCAN+rVV10": 0.23, "optB88-vdW": 0.42, "RPBE": 0.36}, {"member": "Mo₅Si₃(110)", "rev-vdW-DF2": 0.98, "r²SCAN+rVV10": 0.98, "optB88-vdW": 1.0, "RPBE": 0.85}, {"member": "Pt(111)", "rev-vdW-DF2": 0.53, "r²SCAN+rVV10": 0.42, "optB88-vdW": 0.64, "RPBE": 0.63}, {"member": "Rh(111)", "rev-vdW-DF2": 0.33, "r²SCAN+rVV10": 0.31, "optB88-vdW": 0.38, "RPBE": 0.37}, {"member": "Ru(0001)", "rev-vdW-DF2": 0.15, "r²SCAN+rVV10": 0.14, "optB88-vdW": 0.16, "RPBE": 0.14}, {"member": "Ru(10-11)", "rev-vdW-DF2": 0.24, "r²SCAN+rVV10": 0.26, "optB88-vdW": 0.28, "RPBE": 0.3}, {"member": "RuAl(110)", "rev-vdW-DF2": 0.11, "r²SCAN+rVV10": 0.21, "optB88-vdW": 0.08, "RPBE": 0.0}, {"member": "W(110)", "rev-vdW-DF2": 0.38, "r²SCAN+rVV10": 0.43, "optB88-vdW": 0.35, "RPBE": 0.33}], "agreement": {"margin": 0.05, "all methods but RPBE": {"on_each_member's_sign": {"agree": 9, "disagree": 0}, "on_each_pair's_order": {"agree": 22, "disagree": 6, "too_close_to_tell": 8}}, "all methods": {"on_each_member's_sign": {"agree": 8, "disagree": 0, "too_close_to_tell": 1}, "on_each_pair's_order": {"agree": 21, "disagree": 6, "too_close_to_tell": 9}}, "r²SCAN+rVV10 against rev-vdW-DF2": {"on_each_member's_sign": {"agree": 9, "disagree": 0}, "on_each_pair's_order": {"agree": 23, "disagree": 2, "too_close_to_tell": 11}, "mean_difference": 0.0333, "mean_absolute_difference_as_percent_of_the_mean_size": 23.1, "mean_absolute_difference_in_changes_between_members_as_percent_of_their_mean_size": 54.8}, "optB88-vdW against rev-vdW-DF2": {"on_each_member's_sign": {"agree": 9, "disagree": 0}, "on_each_pair's_order": {"agree": 28, "disagree": 0, "too_close_to_tell": 8}, "mean_difference": 0.0289, "mean_absolute_difference_as_percent_of_the_mean_size": 11.3, "mean_absolute_difference_in_changes_between_members_as_percent_of_their_mean_size": 21.4}, "RPBE against rev-vdW-DF2": {"on_each_member's_sign": {"agree": 8, "disagree": 0, "too_close_to_tell": 1}, "on_each_pair's_order": {"agree": 28, "disagree": 0, "too_close_to_tell": 8}, "mean_difference": -0.00222, "mean_absolute_difference_as_percent_of_the_mean_size": 17.2, "mean_absolute_difference_in_changes_between_members_as_percent_of_their_mean_size": 34.2}}}]}